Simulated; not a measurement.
{"material": "amorphous Be₀.₈Ti₀.₂O₁.₀₃N₀.₁₁ on GaN", "family": "amorphous insulators on GaN and silicon carbide", "design": {"channel": "GaN", "host": "Be", "guest": "Ti", "share": 0.2, "nitrogen": 0.1}, "what": "one cell of amorphous Be₀.₈Ti₀.₂O₁.₀₃N₀.₁₁", "formula": "Be52Ti13N8O66", "method": "Quenched from the melt with the learned potential PET-MAD, which also gave the vibrations, and relaxed with its cell in r²SCAN (our DFT code). The gap with vibrations is from one snapshot, so its difference from the gap at rest is noisy. A gap is at Γ. It passes over one filled level for every 20 anions, and up to as many empty ones that are spread over fewer than ten atoms. The optical permittivity is from r²SCAN in VASP.", "check_against_measurements": {"summary": "Barriers for holes were compared with 18 photoemission values from three groups, mostly of simple oxides on GaN. A change of insulator within one group's values was 0.63 eV off, against 1.03 eV for predicting no change, but among the metal oxides alone it was hardly better than predicting no change. Barriers for electrons failed the same check (1.6 eV off, no better than no change), and oxynitrides, the interface's own dipole and the other properties are unchecked.", "properties": {"barrier for holes": {"bar": "missed, with an error in a change of 0.63 eV, where 0.5 was allowed and predicting no change gives 1.03", "least_change_taken_as_resolved": "0.65 eV"}}, "failed": {"barrier for electrons": "an error in a change of 1.63 eV, against a bar of 0.50 and 1.60 for predicting no change"}}, "known_limit": "Against 12 measured cases on GaN and SiC, ten of this method's conduction edges were within about 0.8 eV, as often high as low. MgO's was about 3 eV too low, and that of an oxide of Al and Ti 1.5 eV too high. So a change in the barrier for electrons between insulators was no better than predicting none.", "caveats": ["By our own rule, a cell is partly crystallised if its cations' strongest Bragg peak is over half a perfect crystal's. Glassy ones have 0.15 to 0.4 of it, and some lie between.", "The hybrid's gaps of these glasses can miss those of real films by about 2 eV either way. Silica's is 9.9 eV against a measured 8.9 (Afanas'ev and Stesmans, 2000), and MgO's barriers on GaN are 2.3 eV for holes and 0.1 for electrons, against a measured 1.2 and 2.8 (Supardan and colleagues, 2019)."], "quench_ps": 15.3, "partly_crystallised": false, "density_g_cm3": 2.566, "optical_permittivity_zz": 3.225, "gap_ev": {"r2scan": 3.384, "hse06": 4.557, "dielectric_dependent_pbe0": 5.901, "dielectric_dependent_pbe0_with_vibrations": 5.641}, "cations": {"Be": {"anions_around": 3.519, "median_bond_angstrom": 1.617}, "Ti": {"anions_around": 5.077, "median_bond_angstrom": 1.912}}, "largest_force_left_ev_angstrom": 0.028, "structure_from_learned_potential": {"lattice_angstrom": [[11.368, 0.0, 0.0], [0.0, 11.368, 0.0], [0.0, 0.0, 11.368]], "sites_fractional": [["O", 0.5191, 0.0304, 0.9525], ["O", 0.4834, 0.7733, 0.9403], ["O", 0.0716, 0.8697, 0.336], ["Be", 0.432, 0.2146, 0.8286], ["O", 0.5413, 0.2793, 0.7712], ["O", 0.3003, 0.8488, 0.3598], ["N", 0.2397, 0.3635, 0.0288], ["O", 0.0536, 0.5436, 0.0112], ["O", 0.0653, 0.8067, 0.6539], ["O", 0.128, 0.2645, 0.3944], ["Ti", 0.0863, 0.4109, 0.0825], ["O", 0.6244, 0.7525, 0.1464], ["Be", 0.6749, 0.0948, 0.3308], ["Be", 0.5311, 0.0489, 0.2127], ["Be", 0.7796, 0.4855, 0.9117], ["Be", 0.836, 0.4288, 0.2205], ["O", 0.3147, 0.2716, 0.2461], ["Be", 0.5668, 0.6681, 0.2433], ["Ti", 0.1239, 0.8498, 0.9708], ["Be", 0.7947, 0.6364, 0.5855], ["Be", 0.7727, 0.9495, 0.5131], ["Be", 0.5046, 0.1554, 0.0265], ["Be", 0.1868, 0.2579, 0.5336], ["N", 0.8748, 0.569, 0.8464], ["Be", 0.3963, 0.1165, 0.6443], ["Be", 0.6417, 0.0803, 0.9192], ["Be", 0.9872, 0.6186, 0.9222], ["O", 0.5312, 0.5177, 0.7065], ["Be", 0.5057, 0.445, 0.2413], ["O", 0.9765, 0.0927, 0.3689], ["Be", 0.4292, 0.5774, 0.3796], ["Be", 0.6985, 0.5161, 0.122], ["O", 0.385, 0.4902, 0.2874], ["O", 0.362, 0.1107, 0.7777], ["O", 0.8243, 0.5574, 0.1728], ["O", 0.1949, 0.1368, 0.9471], ["Be", 0.1493, 0.0878, 0.617], ["O", 0.69, 0.0156, 0.4345], ["N", 0.8579, 0.7395, 0.6718], ["O", 0.7531, 0.4089, 0.3347], ["N", 0.1081, 0.1816, 0.1578], ["O", 0.6799, 0.556, 0.9845], ["Be", 0.177, 0.7936, 0.3754], ["O", 0.8848, 0.1079, 0.1071], ["O", 0.5859, 0.5425, 0.1989], ["O", 0.9015, 0.9406, 0.7618], ["O", 0.1343, 0.979, 0.5226], ["O", 0.927, 0.1401, 0.8524], ["O", 0.9064, 0.2787, 0.491], ["O", 0.8126, 0.1696, 0.6604], ["Be", 0.6812, 0.3159, 0.2493], ["Ti", 0.9428, 0.4972, 0.7074], ["Be", 0.947, 0.8093, 0.5795], ["Be", 0.8003, 0.6698, 0.7822], ["O", 0.0845, 0.5565, 0.6525], ["O", 0.0319, 0.7454, 0.8787], ["Be", 0.3329, 0.3562, 0.9263], ["Be", 0.7417, 0.1199, 0.1352], ["Be", 0.0153, 0.1981, 0.4579], ["O", 0.8736, 0.7979, 0.1937], ["Be", 0.1194, 0.4713, 0.5444], ["Be", 0.6087, 0.9888, 0.6949], ["Be", 0.0728, 0.3876, 0.3302], ["O", 0.0343, 0.9782, 0.9501], ["Ti", 0.2834, 0.9901, 0.4441], ["Ti", 0.1916, 0.6877, 0.6103], ["O", 0.1572, 0.4406, 0.232], ["O", 0.4526, 0.9265, 0.4896], ["O", 0.4916, 0.9148, 0.7317], ["Be", 0.8969, 0.6571, 0.214], ["Be", 0.8239, 0.0824, 0.7699], ["O", 0.6623, 0.6231, 0.5628], ["O", 0.4724, 0.5297, 0.5019], ["O", 0.001, 0.3017, 0.977], ["Be", 0.079, 0.6012, 0.3756], ["Be", 0.8022, 0.8687, 0.6998], ["O", 0.4442, 0.1239, 0.1432], ["Be", 0.1996, 0.197, 0.2939], ["Be", 0.4847, 0.4043, 0.7615], ["N", 0.5009, 0.7047, 0.3634], ["O", 0.7494, 0.1874, 0.2608], ["O", 0.5261, 0.1018, 0.3386], ["O", 0.6616, 0.0031, 0.1797], ["O", 0.2115, 0.3789, 0.5887], ["O", 0.2564, 0.0774, 0.3271], ["Ti", 0.7394, 0.8575, 0.1349], ["Be", 0.2402, 0.0573, 0.8379], ["O", 0.274, 0.9196, 0.9061], ["Be", 0.0248, 0.7956, 0.2318], ["O", 0.3501, 0.3875, 0.7958], ["Be", 0.0113, 0.958, 0.4205], ["Be", 0.9346, 0.242, 0.6307], ["N", 0.1745, 0.6757, 0.457], ["Be", 0.2869, 0.4094, 0.2516], ["Be", 0.548, 0.6687, 0.4942], ["Ti", 0.6532, 0.2222, 0.6578], ["Ti", 0.0349, 0.1432, 0.0076], ["Be", 0.5852, 0.4825, 0.574], ["O", 0.7849, 0.3486, 0.9014], ["O", 0.6658, 0.6962, 0.7983], ["Be", 0.2741, 0.4431, 0.6902], ["Be", 0.9123, 0.2877, 0.8621], ["O", 0.9522, 0.339, 0.7339], ["O", 0.9023, 0.9042, 0.4969], ["Be", 0.5522, 0.0309, 0.4688], ["Be", 0.4261, 0.5871, 0.6246], ["Be", 0.5913, 0.6547, 0.689], ["O", 0.9564, 0.3501, 0.2345], ["O", 0.4831, 0.7181, 0.6174], ["O", 0.138, 0.0202, 0.7417], ["Ti", 0.9481, 0.1817, 0.2385], ["O", 0.7405, 0.8338, 0.9772], ["Be", 0.4253, 0.8457, 0.6229], ["O", 0.283, 0.8387, 0.6341], ["Ti", 0.2704, 0.2152, 0.08], ["O", 0.543, 0.3166, 0.2502], ["Be", 0.4511, 0.2165, 0.2596], ["N", 0.8561, 0.5133, 0.5751], ["O", 0.0651, 0.1881, 0.5898], ["O", 0.0154, 0.6593, 0.2734], ["O", 0.6636, 0.1737, 0.0208], ["O", 0.054, 0.4787, 0.4281], ["Ti", 0.7953, 0.3905, 0.4855], ["N", 0.6519, 0.3508, 0.5665], ["Be", 0.7261, 0.3004, 0.0113], ["O", 0.5374, 0.1031, 0.6032], ["O", 0.7324, 0.3707, 0.1258], ["O", 0.4189, 0.2476, 0.9621], ["Be", 0.427, 0.8181, 0.3947], ["O", 0.2851, 0.1361, 0.565], ["Be", 0.9731, 0.797, 0.7607], ["Be", 0.1614, 0.907, 0.6473], ["O", 0.6843, 0.0638, 0.7967], ["O", 0.1075, 0.8122, 0.1133], ["Be", 0.0026, 0.0206, 0.816], ["Ti", 0.4345, 0.9132, 0.8803], ["O", 0.704, 0.9183, 0.6279], ["O", 0.3018, 0.5757, 0.6701], ["Ti", 0.6316, 0.7117, 0.9594]]}, "structure_after_r2scan": {"lattice_angstrom": [[11.135, 0.052, -0.123], [0.052, 11.437, -0.012], [-0.123, -0.012, 11.48]], "sites_fractional": [["O", 0.5199, 0.0285, 0.9535], ["O", 0.4797, 0.7705, 0.9362], ["O", 0.0682, 0.869, 0.3384], ["Be", 0.4328, 0.2176, 0.8279], ["O", 0.5401, 0.2818, 0.7669], ["O", 0.2971, 0.8433, 0.3645], ["N", 0.2451, 0.3632, 0.0351], ["O", 0.0581, 0.5433, 0.012], ["O", 0.0655, 0.8065, 0.657], ["O", 0.1267, 0.2622, 0.395], ["Ti", 0.0881, 0.4102, 0.0831], ["O", 0.6232, 0.7516, 0.143], ["Be", 0.6745, 0.1124, 0.3424], ["Be", 0.5323, 0.0506, 0.2127], ["Be", 0.7796, 0.4839, 0.9106], ["Be", 0.8379, 0.4284, 0.2186], ["O", 0.3156, 0.2705, 0.2518], ["Be", 0.5678, 0.6684, 0.2403], ["Ti", 0.1269, 0.849, 0.9735], ["Be", 0.7971, 0.6362, 0.5878], ["Be", 0.7708, 0.9537, 0.5167], ["Be", 0.5066, 0.1542, 0.0255], ["Be", 0.1879, 0.2567, 0.5356], ["N", 0.8761, 0.5671, 0.846], ["Be", 0.3939, 0.1176, 0.6465], ["Be", 0.643, 0.0789, 0.9196], ["Be", 0.9907, 0.6185, 0.9221], ["O", 0.532, 0.5162, 0.7021], ["Be", 0.5057, 0.4484, 0.2368], ["O", 0.9756, 0.0913, 0.3694], ["Be", 0.4281, 0.5796, 0.3758], ["Be", 0.6987, 0.5164, 0.118], ["O", 0.3844, 0.4928, 0.2838], ["O", 0.3602, 0.1151, 0.7779], ["O", 0.8286, 0.5558, 0.1701], ["O", 0.1963, 0.1383, 0.9493], ["Be", 0.1478, 0.0869, 0.6173], ["O", 0.6919, 0.0305, 0.4416], ["N", 0.8571, 0.7398, 0.674], ["O", 0.7544, 0.411, 0.331], ["N", 0.1125, 0.1783, 0.1586], ["O", 0.6788, 0.5541, 0.9819], ["Be", 0.173, 0.7889, 0.3788], ["O", 0.8854, 0.106, 0.108], ["O", 0.5858, 0.5442, 0.194], ["O", 0.8992, 0.9405, 0.7634], ["O", 0.1304, 0.9781, 0.5253], ["O", 0.9267, 0.1391, 0.8547], ["O", 0.9008, 0.2761, 0.4915], ["O", 0.812, 0.168, 0.6618], ["Be", 0.6826, 0.3181, 0.2439], ["Ti", 0.9459, 0.4919, 0.7115], ["Be", 0.9445, 0.81, 0.5818], ["Be", 0.801, 0.6687, 0.7817], ["O", 0.0867, 0.5535, 0.6551], ["O", 0.0344, 0.7444, 0.8799], ["Be", 0.3353, 0.3568, 0.9299], ["Be", 0.7406, 0.1174, 0.1362], ["Be", 0.0126, 0.1965, 0.458], ["O", 0.876, 0.7958, 0.1899], ["Be", 0.1197, 0.4718, 0.5439], ["Be", 0.6053, 0.9921, 0.6948], ["Be", 0.0711, 0.3844, 0.3309], ["O", 0.036, 0.9773, 0.9502], ["Ti", 0.2799, 0.9864, 0.4446], ["Ti", 0.1918, 0.6882, 0.613], ["O", 0.1547, 0.4382, 0.2351], ["O", 0.4535, 0.9293, 0.4857], ["O", 0.4899, 0.9164, 0.7305], ["Be", 0.9015, 0.6562, 0.2096], ["Be", 0.8224, 0.0813, 0.7705], ["O", 0.6632, 0.6199, 0.5625], ["O", 0.4686, 0.5325, 0.4987], ["O", 0.0008, 0.301, 0.9793], ["Be", 0.0799, 0.5968, 0.3747], ["Be", 0.7983, 0.8684, 0.7012], ["O", 0.4426, 0.1262, 0.1405], ["Be", 0.2027, 0.1957, 0.2971], ["Be", 0.4843, 0.4075, 0.7625], ["N", 0.5047, 0.7052, 0.3611], ["O", 0.7482, 0.1885, 0.2589], ["O", 0.5264, 0.1092, 0.3366], ["O", 0.6602, 0.0012, 0.1735], ["O", 0.2134, 0.3785, 0.5897], ["O", 0.2582, 0.0744, 0.3284], ["Ti", 0.7376, 0.8568, 0.1312], ["Be", 0.2401, 0.0596, 0.8388], ["O", 0.2738, 0.9228, 0.9054], ["Be", 0.0264, 0.7967, 0.2309], ["O", 0.3489, 0.3936, 0.8014], ["Be", 0.008, 0.9569, 0.4231], ["Be", 0.933, 0.2408, 0.6315], ["N", 0.1724, 0.6722, 0.4615], ["Be", 0.2874, 0.4077, 0.2517], ["Be", 0.5483, 0.6683, 0.4925], ["Ti", 0.6513, 0.2243, 0.6551], ["Ti", 0.0353, 0.1413, 0.0073], ["Be", 0.5838, 0.4825, 0.5715], ["O", 0.7828, 0.3477, 0.9001], ["O", 0.6644, 0.6951, 0.7969], ["Be", 0.2716, 0.4455, 0.6941], ["Be", 0.9115, 0.286, 0.8629], ["O", 0.9538, 0.3346, 0.7365], ["O", 0.899, 0.9031, 0.4979], ["Be", 0.5501, 0.0362, 0.4705], ["Be", 0.4256, 0.587, 0.6205], ["Be", 0.5925, 0.653, 0.6864], ["O", 0.956, 0.3457, 0.2344], ["O", 0.4828, 0.718, 0.6142], ["O", 0.1363, 0.0212, 0.7419], ["Ti", 0.9517, 0.1789, 0.2375], ["O", 0.7388, 0.8326, 0.9751], ["Be", 0.4257, 0.8445, 0.6247], ["O", 0.2831, 0.8388, 0.6347], ["Ti", 0.2745, 0.2128, 0.0832], ["O", 0.5429, 0.3203, 0.2456], ["Be", 0.4533, 0.2198, 0.2605], ["N", 0.8586, 0.512, 0.5788], ["O", 0.064, 0.1887, 0.5896], ["O", 0.0224, 0.6594, 0.2713], ["O", 0.6643, 0.1735, 0.0202], ["O", 0.0508, 0.4766, 0.4276], ["Ti", 0.7956, 0.3938, 0.4822], ["N", 0.652, 0.3506, 0.5619], ["Be", 0.7258, 0.2997, 0.0095], ["O", 0.5335, 0.1049, 0.6032], ["O", 0.7331, 0.3711, 0.1226], ["O", 0.4229, 0.2483, 0.9599], ["Be", 0.4295, 0.8189, 0.3938], ["O", 0.2827, 0.1342, 0.5646], ["Be", 0.9744, 0.7952, 0.7621], ["Be", 0.16, 0.9074, 0.6491], ["O", 0.6819, 0.0646, 0.7971], ["O", 0.112, 0.8148, 0.1158], ["Be", 0.0038, 0.0187, 0.8166], ["Ti", 0.4353, 0.9126, 0.8788], ["O", 0.6999, 0.9203, 0.627], ["O", 0.3034, 0.5763, 0.6723], ["Ti", 0.6307, 0.7098, 0.9563]]}, "run_times": ["r²SCAN and HSE06 on the channel's crystal in our DFT code (4 atoms): 11 s on 16 vCPUs (Intel Xeon).", "melt, quench and vibrations of the glass with PET-MAD, 6 runs (139 atoms): 2,732 to 3,923 s each on 4 vCPUs (AMD EPYC, Intel Xeon).", "r²SCAN relaxation of the glass in our DFT code, 6 runs (139 atoms): 199 to 431 s each on 16 vCPUs (AMD EPYC, Intel Xeon).", "levels of the glass in our DFT code, once with HSE06 and twice with dielectric-dependent PBE0, 6 runs (139 atoms): 222 to 507 s each on 16 vCPUs (AMD EPYC, Intel Xeon).", "melt and quench of the insulator on the channel with PET-MAD, 10 runs (316 atoms): 957 to 1,997 s each on 16 vCPUs (AMD EPYC, Intel Xeon).", "r²SCAN relaxation of the stack in our DFT code, 10 runs (406 atoms): 292 to 930 s each on 16 vCPUs (AMD EPYC, Intel Xeon)."]}